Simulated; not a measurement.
{"property": "hyperfine couplings of a paramagnetic defect, as ESR and ENDOR would see them", "host": "α-quartz SiO₂", "formula": "SiO2", "defect": "Fe on a site of Si", "symbol": "Fe_Si", "charge": 1, "spin_S": "3/2", "method": "Every coupling is calculated by DFT, and not measured, in the plane-wave PAW program VASP 6.6.1 (a patched build), with the tensors as in Szász, Hornos, Marsman and Gali (Phys. Rev. B 88, 075202). Each is under its method's name: the screened hybrid HSE06; DD-PBE0, an unscreened hybrid with a share of 1/ε∞ = 0.417 of exact exchange (with ε∞ from r²SCAN in our DFT code); the meta-GGA r²SCAN; or the GGA PBEsol. With less exact exchange a trapped carrier tends to spread further. The cell has 144 sites, on r²SCAN's lattice from our DFT code, with the Γ point alone, a cutoff of 400 eV and the PAW files Fe_pv, O and Si_GW. The starting structure and the spin came from an earlier search over sites, shapes and spins, in r²SCAN and HSE06 in our DFT code. HSE06 relaxed it at that spin, aiming at forces under 0.05 eV/Å. Each method was then made self-consistent at that one structure and spin, from HSE06's orbitals. The contact term includes VASP's perturbative term for the core's polarisation at Fe and O, which VASP finds with a GGA's potential in every method. It leaves out the frozen core's polarisation at Si. No zero-field splitting is given, since this method can't give one for spins on heavier atoms or on separate anions. The calculation is scalar-relativistic, with no spin–orbit coupling, and so has no g shift and no orbital term. It has no vibrations either. Nuclear spins, moments and abundances are from EasySpin's table, after Stone (IAEA INDC(NDS)-0658 and 0650).", "lab_check": "For transition-metal guests' own nuclei, the method missed its check against 28 measured couplings: HSE06's median error in a coupling's size was 39%, with 8 within 30%. DD-PBE0's was 39%, r²SCAN's 51% and PBEsol's 48%. Even the 16 d³ and d⁵ ions of V to Fe, which have little orbital moment, were all too small in size in HSE06, by 30 to 57%. The 5 d⁷ and d⁸ ions of Co, Ni and Cu, whose orbital term is left out, were all too large, by 15 to 216%. For nuclei other than transition-metal guests' own, the method passed its check against 73 measured couplings of 45 centres: HSE06's median error in a coupling's size was 7%, with 65 within 30%. DD-PBE0's was 7%, r²SCAN's 10% and PBEsol's 19%. HSE06's median error in 16 measured quadrupole couplings' sizes was 8%, and 58 of 71 centres had the point group of their source's model. Signs weren't checked, and many of the measured values were read from abstracts or from others' tables. Another 8 measured centres have no finished calculation.", "known_error": "In tests in HSE06 on a few centres, the largest coupling of the atom with the most spin changed by up to 7% in a cell twice as large (5 centres, in SiC, AlN, Si₃N₄ and HfO₂), by up to 3% with a higher cutoff and finer grids (9 centres), and by under 1% when relaxed further (10). In the first two of those tests, weaker couplings changed by up to 11% and 6%. All of those were at the Γ point. For five more centres in smaller cells of InGaZnO₄, In₂O₃ and ZnO, three of them at a mean-value point, the higher cutoff and finer grids changed none by over 4%. In narrower gaps the spin reaches further, and the errors are larger: for Se⁺ in Si, in PBEsol, 512 sites on a mesh changed the nearest Si's coupling by about 20%, and a weaker one by over a factor of two. Each PAW file was tested on a few small radicals or free ions, against all-electron X2C in PySCF in the same functional, with the coupling's operator by our own code. Each isotope below has VASP's error in a for the worst test with s-like spin, and for the worst with pure p or d spin, whose a comes from polarisation alone, where there was such a test. Those errors are percentages of the all-electron HSE06 value, and a positive one lies on the side away from zero. With p or d spin, much of r²SCAN's and PBEsol's difference from HSE06 in a is this error in the core's treatment, so b and the atoms' spins compare the functionals more fairly. The field gradients weren't tested in that way. Quadrupole couplings of B, Zn, Ga, Ge and In may be somewhat off. Searching 47 defects again, with three times the random moves, found a state that was over 0.1 eV lower at 5 of their 154 stable charges (3%), all in oxides.", "definitions": "Couplings are for H = S·A·I, with the state's whole spin S, and include the sign of the isotope's magnetic moment. The isotropic part a is the contact term. The axial part b is half of the dipolar principal value of largest size, so an axial tensor has a + 2b along its axis and a − b across it. At g = 2, 28.0 MHz splits a line by 1 mT. Vzz is the electric field gradient's principal value of largest size, and η is |Vxx − Vyy|/|Vzz|. In the methods other than HSE06, b and Vzz are from the principal values whose axes lie nearest to HSE06's. An atom's spin is the net spin, in electrons, of all the space that is nearer to it than to any other atom, so a vacancy's is shared among its neighbours. The parts by angular momentum are those within its PAW sphere, which misses much of a diffuse orbital and can take in some of a neighbour's. Places are in Å from the defect's middle. They and the axes are in the Cartesian frame of the primitive cell below. A small v is a vacancy.", "notes": ["Another state, with S = 5/2, was relaxed too, and in HSE06 lies 0.24 eV above this one.", "Spin lies in the d shell of Fe. Except in high-spin d⁵ and octahedral d³, the missing orbital term can change its couplings by up to a factor of three, or even their sign."], "structure_in_HSE06": {"in_words": "One Fe lies on a 4-fold site of Si, with 4 O at 1.69 Å.", "atoms_as_element_x_y_z_spin": ["Fe 0.00 0.00 0.00 2.64", "O -0.03 1.14 1.25 0.03", "O -0.97 0.60 -1.25 0.03", "O 1.57 -0.06 -0.64 0.13", "O -0.73 -1.39 0.64 0.13"]}, "spin_on_all_atoms_by_element": {"HSE06": {"Fe": 2.64, "O": 0.31, "Si": 0.04}, "DD-PBE0": {"Fe": 3.25, "O": -0.29, "Si": 0.05}, "r²SCAN": {"Fe": 2.39, "O": 0.56, "Si": 0.05}, "PBEsol": {"Fe": 2.2, "O": 0.74, "Si": 0.06}}, "isotopes": {"⁵⁷Fe": {"I": "1/2", "γ/2π_MHz/T": 1.379, "natural_abundance_percent": 2.119, "tests_on_radicals": {"with pure d spin": {"all_electron_a_in_HSE06_MHz": -40.0, "VASP's_error_percent": {"HSE06": -3, "r²SCAN": 23, "PBEsol": 2}}}}, "¹⁷O": {"I": "5/2", "γ/2π_MHz/T": -5.774, "Q_barn": -0.0256, "natural_abundance_percent": 0.038, "tests_on_radicals": {"with s-like spin": {"all_electron_a_in_HSE06_MHz": -275, "VASP's_error_percent": {"HSE06": 3, "r²SCAN": 15, "PBEsol": 6}}, "with pure p spin": {"all_electron_a_in_HSE06_MHz": -58.8, "VASP's_error_percent": {"HSE06": 5, "r²SCAN": 69, "PBEsol": 19}}, "VASP's_error_in_b_in_HSE06_percent": 2}}, "²⁹Si": {"I": "1/2", "γ/2π_MHz/T": -8.465, "natural_abundance_percent": 4.6832, "tests_on_radicals": {"with s-like spin": {"all_electron_a_in_HSE06_MHz": -416, "VASP's_error_percent": {"HSE06": 1, "r²SCAN": -5, "PBEsol": 2}}, "with pure p spin": {"all_electron_a_in_HSE06_MHz": -145, "VASP's_error_percent": {"HSE06": 3, "r²SCAN": -15, "PBEsol": 8}}, "VASP's_error_in_b_in_HSE06_percent": -1}}}, "about_the_shells": "No symmetry was imposed on the runs. The approximate point group has those of the crystal's operations that keep the nearby atoms within 0.07 Å (0.2 Å in a flexible network, if its bonds match), and the main spins and their couplings within 15%, in HSE06 or on a mesh if one was run. Spins and tensors are averaged over it, since the supercell and its k-point often have less symmetry than the defect. Where they split like nuclei by more than that, the group found is too low. A shell is the nuclei of one element that lie about as far from the defect's middle and whose principal values match within about 5% of the largest, by symmetry or by chance. Its values are their mean, and its place, neighbours and axis are those of one of them. Only the defect's own atoms, those with the most spin and the most strongly coupled are given, and none that lies nearly as close to the defect's image in the next cell. The values are for one frozen structure, whose spin can be gathered on fewer atoms than ESR finds. A real centre that hops or tunnels between like distortions shows their average, and one on another of the host's sites may differ.", "approximate_point_group": "C2", "shells": [{"nucleus": "⁵⁷Fe", "count": 1, "role": "the defect's own and the one with the most spin in HSE06", "place_Å": "0.00 0.00 0.00", "neighbours": "4 O at 1.69 Å", "spin_on_each_atom": {"HSE06": 2.643, "DD-PBE0": 3.247, "r²SCAN": 2.39, "PBEsol": 2.202}, "spin_in_its_sphere_in_HSE06": {"s": 0.011, "p": 0.028, "d": 2.564}, "isotropic_a_MHz": {"HSE06": -13.7, "DD-PBE0": -11.2, "r²SCAN": -12.5, "PBEsol": -12.6}, "core's_part_of_a_in_HSE06_MHz": -28.5, "axial_b_MHz": {"HSE06": -3.68, "DD-PBE0": -2.68, "r²SCAN": -3.57, "PBEsol": -4.01}, "principal_values_in_HSE06_MHz": [-21.0, -10.2, -9.84], "axis_of_b_in_HSE06": "0.47 0.27 0.84"}, {"nucleus": "¹⁷O", "count": 2, "place_Å": "-0.73 -1.39 0.64", "from_the_nearest_atom_with_the_most_spin_Å": 1.69, "neighbours": "1 Si at 1.66 Å and 1 Fe at 1.69 Å", "spin_on_each_atom": {"HSE06": 0.133, "DD-PBE0": 0.06, "r²SCAN": 0.165, "PBEsol": 0.194}, "spin_in_its_sphere_in_HSE06": {"s": 0.01, "p": 0.1}, "isotropic_a_MHz": {"HSE06": -28.0, "DD-PBE0": -26.2, "r²SCAN": -31.0, "PBEsol": -26.2}, "core's_part_of_a_in_HSE06_MHz": 5.64, "axial_b_MHz": {"HSE06": 6.69, "DD-PBE0": 9.12, "r²SCAN": 5.57, "PBEsol": 4.82}, "principal_values_in_HSE06_MHz": [-40.4, -29.0, -14.6], "quadrupole_coupling_eQVzz/h_MHz": {"HSE06": -4.16, "DD-PBE0": -4.91, "r²SCAN": -3.69, "PBEsol": -3.45}, "η_in_HSE06": 0.33}, {"nucleus": "¹⁷O", "count": 2, "place_Å": "-0.97 0.60 -1.25", "from_the_nearest_atom_with_the_most_spin_Å": 1.69, "neighbours": "1 Fe at 1.69 Å and 1 Si at 1.69 Å", "spin_on_each_atom": {"HSE06": 0.03, "DD-PBE0": -0.181, "r²SCAN": 0.114, "PBEsol": 0.155}, "spin_in_its_sphere_in_HSE06": {"s": 0.004, "p": 0.013}, "isotropic_a_MHz": {"HSE06": -13.2, "DD-PBE0": -19.2, "r²SCAN": -13.5, "PBEsol": -8.81}, "core's_part_of_a_in_HSE06_MHz": 1.18, "axial_b_MHz": {"HSE06": 9.96, "DD-PBE0": 18.5, "r²SCAN": 7.17, "PBEsol": 6.33}, "principal_values_in_HSE06_MHz": [-25.5, -20.9, 6.7], "axis_of_b_in_HSE06": "0.34 -0.32 0.88", "quadrupole_coupling_eQVzz/h_MHz": {"HSE06": -8.31, "DD-PBE0": -10.2, "r²SCAN": -7.15, "PBEsol": -6.46}, "η_in_HSE06": 0.19}, {"nucleus": "²⁹Si", "count": 2, "place_Å": "-1.63 -2.03 1.88", "from_the_nearest_atom_with_the_most_spin_Å": 3.21, "neighbours": "4 O at 1.59 to 1.66 Å", "spin_on_each_atom": {"HSE06": 0.014, "DD-PBE0": 0.013, "r²SCAN": 0.015, "PBEsol": 0.017}, "spin_in_its_sphere_in_HSE06": {"s": 0.003, "p": 0.007, "d": 0.005}, "isotropic_a_MHz": {"HSE06": -9.78, "DD-PBE0": -9.6, "r²SCAN": -11.2, "PBEsol": -12.5}, "axial_b_MHz": {"HSE06": -1.32, "DD-PBE0": -1.22, "r²SCAN": -1.38, "PBEsol": -1.42}, "principal_values_in_HSE06_MHz": [-12.4, -8.49, -8.43], "axis_of_b_in_HSE06": "-0.50 -0.48 0.73"}, {"nucleus": "²⁹Si", "count": 2, "place_Å": "-2.53 0.29 -1.82", "from_the_nearest_atom_with_the_most_spin_Å": 3.13, "neighbours": "4 O at 1.60 to 1.69 Å", "spin_on_each_atom": {"HSE06": 0.008, "DD-PBE0": 0.01, "r²SCAN": 0.009, "PBEsol": 0.011}, "spin_in_its_sphere_in_HSE06": {"s": 0.002, "p": 0.004, "d": 0.002}, "isotropic_a_MHz": {"HSE06": -6.42, "DD-PBE0": -9.42, "r²SCAN": -6.24, "PBEsol": -6.97}, "axial_b_MHz": {"HSE06": -0.88, "DD-PBE0": -0.92, "r²SCAN": -0.93, "PBEsol": -0.99}, "principal_values_in_HSE06_MHz": [-8.17, -5.6, -5.47], "axis_of_b_in_HSE06": "0.80 -0.05 0.59"}, {"nucleus": "¹⁷O", "count": 2, "place_Å": "0.04 3.42 2.47", "from_the_nearest_atom_with_the_most_spin_Å": 4.22, "neighbours": "2 Si at 1.60 to 1.63 Å", "spin_on_each_atom": {"HSE06": -0.009, "DD-PBE0": -0.014, "r²SCAN": -0.008, "PBEsol": -0.005}, "spin_in_its_sphere_in_HSE06": {"p": -0.009}, "isotropic_a_MHz": {"HSE06": 0.76, "DD-PBE0": 1.59, "r²SCAN": 0.49, "PBEsol": 0.1}, "core's_part_of_a_in_HSE06_MHz": -0.46, "axial_b_MHz": {"HSE06": 0.62, "DD-PBE0": 0.92, "r²SCAN": 0.55, "PBEsol": 0.42}, "principal_values_in_HSE06_MHz": [2.0, 0.28, 0.01], "axis_of_b_in_HSE06": "0.50 0.87 -0.07", "quadrupole_coupling_eQVzz/h_MHz": {"HSE06": -5.46, "DD-PBE0": -5.56, "r²SCAN": -5.17, "PBEsol": -5.15}, "η_in_HSE06": 0.23}, {"nucleus": "¹⁷O", "count": 2, "place_Å": "-3.45 -0.16 -0.60", "from_the_nearest_atom_with_the_most_spin_Å": 3.5, "neighbours": "2 Si at 1.60 to 1.63 Å", "spin_on_each_atom": {"HSE06": 0.003, "DD-PBE0": 0.001, "r²SCAN": 0.004, "PBEsol": 0.006}, "spin_in_its_sphere_in_HSE06": {"p": 0.002}, "isotropic_a_MHz": {"HSE06": -1.04, "DD-PBE0": -0.98, "r²SCAN": -1.26, "PBEsol": -1.47}, "core's_part_of_a_in_HSE06_MHz": 0.11, "axial_b_MHz": {"HSE06": -0.36, "DD-PBE0": -0.28, "r²SCAN": -0.42, "PBEsol": -0.47}, "principal_values_in_HSE06_MHz": [-1.77, -0.79, -0.56], "axis_of_b_in_HSE06": "0.99 0.12 0.07", "quadrupole_coupling_eQVzz/h_MHz": {"HSE06": -5.44, "DD-PBE0": -5.54, "r²SCAN": -5.18, "PBEsol": -5.14}, "η_in_HSE06": 0.25}, {"nucleus": "¹⁷O", "count": 2, "place_Å": "-2.53 -3.16 1.20", "from_the_nearest_atom_with_the_most_spin_Å": 4.22, "neighbours": "2 Si at 1.60 to 1.63 Å", "spin_on_each_atom": {"HSE06": 0.004, "DD-PBE0": 0.002, "r²SCAN": 0.006, "PBEsol": 0.009}, "spin_in_its_sphere_in_HSE06": {"p": 0.004}, "isotropic_a_MHz": {"HSE06": -0.65, "DD-PBE0": -0.68, "r²SCAN": -0.83, "PBEsol": -0.7}, "core's_part_of_a_in_HSE06_MHz": 0.22, "axial_b_MHz": {"HSE06": -0.5, "DD-PBE0": -0.41, "r²SCAN": -0.58, "PBEsol": -0.66}, "principal_values_in_HSE06_MHz": [-1.65, -0.25, -0.06], "axis_of_b_in_HSE06": "0.43 0.83 -0.36", "quadrupole_coupling_eQVzz/h_MHz": {"HSE06": -5.31, "DD-PBE0": -5.45, "r²SCAN": -5.02, "PBEsol": -4.98}, "η_in_HSE06": 0.28}], "agreement_between_methods": {"about": "Each is against HSE06. The overlap is 1 − Σ|s − s′|/Σ(|s| + |s′|) over all atoms, and is 1 where their spins are the same. The counts and the mean are over the shells above that have a principal value of 5 MHz or more in HSE06, and the mean is of the changes' sizes, in the principal value whose axis lies nearest to that of HSE06's largest.", "DD-PBE0": {"overlap_of_the_atoms'_spins": 0.82, "shells_with_the_same_sign_of_a": "5 of 5", "same_strongest_shell": true, "mean_change_in_the_largest_principal_value_percent": 23}, "r²SCAN": {"overlap_of_the_atoms'_spins": 0.92, "shells_with_the_same_sign_of_a": "5 of 5", "same_strongest_shell": true, "mean_change_in_the_largest_principal_value_percent": 7}, "PBEsol": {"overlap_of_the_atoms'_spins": 0.85, "shells_with_the_same_sign_of_a": "5 of 5", "same_strongest_shell": true, "mean_change_in_the_largest_principal_value_percent": 15}}, "host_crystal": {"space_group": "P3_221", "primitive_cell_Å": ["4.9192 0.0000 0.0000", "-2.4596 4.2602 0.0000", "0.0000 0.0000 5.4160"], "supercell_matrix": [[-2, 1, 0], [-2, -3, 0], [2, 1, 2]], "nearest_image_Å": 13}, "run_times": ["a rough start in PBEsol or PBEsol+U, an HSE06 relaxation, and the couplings in HSE06 and then in the three other methods, in VASP (144 atoms): 15,431 s on 16 vCPUs (AMD EPYC).", "a rough start in PBEsol or PBEsol+U and an HSE06 relaxation of the other state, in VASP (144 atoms): 2,499 s on 16 vCPUs (AMD EPYC)."]}